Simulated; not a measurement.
{"formula": "NbIr3", "space_group": "Pm-3m", "property": "phonon spectrum", "method": {"name": "harmonic phonons by finite displacements in r²SCAN", "program": "The DFT code for the forces and phonopy 4.13 for the interpolation, with our own scripts for the force constants and sums", "known_error": "In our tests on crystals that r²SCAN makes metals without moments, the entropy at 298 K was typically 2% from the measured one and at worst 13% too low (13 crystals), the highest optical frequency at Γ, without any longitudinal shift, typically 4% and at worst 14% (14), and the zone's boundary wasn't tested."}, "notes": ["The force constants are from frozen waves at 5 distinct wavevectors, on a superlattice that is at least 11 Å across.", "The electrons are smeared by 0.15 eV, which weakens any anomaly that comes from the Fermi surface.", "The sums over the modes are given whether or not the crystal survives to each temperature, and leave out anharmonicity, thermal expansion and the electrons' part.", "The k-points can move a metal's low modes far: in our tests a denser mesh raised one by half in one metal, and made a large imaginary one real in another.", "An instability that the Fermi surface causes between the calculated wavevectors could be missed, as could a weak one to a uniform strain.", "The Debye temperature is that of a Debye spectrum with the same mean frequency, and can lie far from the usual one, which rests on the sound waves.", "The dispersion's lines are in the reciprocal axes of the conventional cell, and run from Γ up to the wave that doubles the primitive cell. A point with * is interpolated, which is least sure for the lowest branches, and can make a real mode imaginary.", "The values leave out spin–orbit coupling.", "The remaining notes are on the crystal's structure and ground state.", "A real form can lie above another if it is made at high pressure or temperature. DFT can also misrank two forms, as r²SCAN puts rutile above anatase, and hcp Co above bcc."], "caution": "The crystal's structure or ground state is in some doubt; see the notes after the results.", "structure": {"cell": {"a": 3.899}, "sites": [["Nb", "1a", 0, 0, 0], ["Ir", "3c", 0, 0.5, 0.5]], "relaxed_in": "r²SCAN", "starting_structure": "a measured one from the Crystallography Open Database"}, "values": {"has_imaginary_modes": false, "highest_frequency_cm-1": 245, "optical_frequencies_at_gamma_cm-1": [136, 136, 136, 155, 155, 155, 169, 169, 169], "frequencies_at_zone_boundary_cm-1": {"R": [106, 106, 106, 113, 113, 113, 123, 123, 169, 169, 169, 213], "X": [115, 115, 121, 121, 158, 164, 178, 178, 182, 183, 183, 245], "M": [124, 137, 137, 140, 140, 144, 146, 178, 201, 201, 202, 206]}, "dispersion_cm-1": {"(ζ, 0, 0)": {"ζ = 0": [0, 0, 0, 136, 136, 136, 155, 155, 155, 169, 169, 169], "ζ = 1/8*": [39, 39, 62, 137, 137, 140, 159, 159, 167, 170, 170, 176], "ζ = 1/4*": [73, 73, 113, 136, 136, 147, 169, 169, 174, 174, 179, 204], "ζ = 3/8*": [99, 99, 130, 130, 148, 155, 177, 177, 179, 179, 183, 234], "ζ = 1/2": [115, 115, 121, 121, 158, 164, 178, 178, 182, 183, 183, 245]}, "(ζ, ζ, 0)": {"ζ = 0": [0, 0, 0, 136, 136, 136, 155, 155, 155, 169, 169, 169], "ζ = 1/8*": [47, 53, 87, 136, 137, 143, 162, 163, 171, 173, 175, 182], "ζ = 1/4*": [87, 94, 134, 138, 139, 155, 165, 171, 183, 186, 190, 214], "ζ = 3/8*": [115, 121, 132, 140, 144, 156, 161, 172, 197, 198, 200, 213], "ζ = 1/2": [124, 137, 137, 140, 140, 144, 146, 178, 201, 201, 202, 206]}, "(ζ, ζ, ζ)": {"ζ = 0": [0, 0, 0, 136, 136, 136, 155, 155, 155, 169, 169, 169], "ζ = 1/8*": [58, 58, 104, 132, 143, 143, 164, 164, 174, 174, 179, 192], "ζ = 1/4": [94, 94, 122, 148, 148, 154, 163, 163, 179, 179, 195, 227], "ζ = 3/8*": [108, 108, 111, 130, 130, 138, 138, 145, 173, 173, 198, 207], "ζ = 1/2": [106, 106, 106, 113, 113, 113, 123, 123, 169, 169, 169, 213]}}, "density_of_states": {"bin_width_cm-1": 20, "percent_of_modes": [0, 0, 1, 1, 3, 12, 18, 18, 21, 15, 7, 3, 0]}, "mean_frequency_cm-1": 155, "mean_frequency_by_element_cm-1": {"Nb": 188, "Ir": 144}, "debye_temperature_of_the_mean_frequency_K": 298, "widest_gap_cm-1": 0, "zero_point_energy_meV_per_atom": 28.9, "vibrational_free_energy_meV_per_atom": {"50 K": 29, "100 K": 25, "200 K": 7, "298 K": -23, "600 K": -157, "1000 K": -395}, "vibrational_entropy_J_per_K_mol_atoms": {"50 K": 2.3, "100 K": 10.4, "200 K": 24.3, "298 K": 33.5, "600 K": 50.5, "1000 K": 63.1}, "isochoric_heat_capacity_J_per_K_mol_atoms": {"50 K": 6.6, "100 K": 16.7, "200 K": 22.4, "298 K": 23.8, "600 K": 24.6, "1000 K": 24.8}, "isochoric_specific_heat_at_298_K_J_per_g_K": 0.142, "mean_on_site_force_constant_N_per_m": {"Nb": 198, "Ir": 247}, "rms_displacement_along_one_axis_at_298_K_Å": {"Nb": 0.051, "Ir": 0.048}, "rms_displacement_along_one_axis_at_0_K_Å": {"Nb": 0.032, "Ir": 0.025}}, "ground_state": {"method": "r²SCAN", "program": "dft", "energy_above_hull_meV_per_atom": 9, "magnetic_order": "none"}, "notes_on_the_results": {"notes": ["The zone's boundary is listed only where a wave doubles the cell. The softest mode there has 100% of its kinetic energy on Ir. Ir moves furthest.", "The spectrum has no gap wider than 6 cm⁻¹.", "The remaining notes are on the crystal's structure and ground state.", "The crystal lies 9 meV per atom above another structure of this formula, one built by analogy with a form of NbRh₃, in space group P6_3/mmc."]}, "run_times": {"this_property": ["r²SCAN single point (4 atoms, 3,456 k-points): 8 s on 4 vCPUs (AMD EPYC).", "r²SCAN single point, 8 runs: from 17 s (4 atoms, 3,456 k-points) to 3.3 min (16 atoms, 864 k-points) on 16 vCPUs, summing to 11 min.", "phonopy, phonon spectrum and thermal properties from given force constants (4 atoms): 1 s on 4 vCPUs (AMD EPYC).", "phonopy, phonon density of states from given force constants (4 atoms): 1 s on 4 vCPUs (AMD EPYC).", "phonopy, phonon dispersion from given force constants (4 atoms): 2 s on 4 vCPUs (AMD EPYC).", "Together these used 2.9 vCPU-hours."]}}